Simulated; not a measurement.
{"formula": "PbTe", "space_group": "Fm-3m", "property": "effective masses", "method": {"name": "HSE06 with spin–orbit coupling and without phonons, as the bare bands' conductivity masses, averaged over each edge's carriers at 300 K", "program": "our DFT code"}, "notes": ["Coordinates of k are in the reciprocal axes of the conventional cell.", "The remaining notes are on the crystal's structure and ground state.", "The ground state's two gaps alone don't show whether spin–orbit coupling has inverted the bands.", "Without spin–orbit coupling, the gap in r²SCAN+rVV10 of a compound of Pb, Bi or Po can be far wider than the real one, as it is in PbTe and Bi₂Te₃.", "With spin–orbit coupling a gap in r²SCAN+rVV10 is usually too narrow, unless the bands are inverted, so it needn't be nearer the real one than the gap without."], "caution": "Some of these results are doubtful; see the notes after them.", "values": {"electron_mass_mₑ": 0.048, "electron_density_of_states_mass_mₑ": 0.15, "effective_density_of_conduction_states_at_300_K_per_cm3": 1.4e+18, "hole_mass_mₑ": 0.065, "hole_density_of_states_mass_mₑ": 0.2, "effective_density_of_valence_states_at_300_K_per_cm3": 2.2e+18}, "measured": ["The measured electron mass is 0.024 mₑ, the transverse mass, at 4 K (quoted by Egerton, thesis, 1968).", "The measured hole mass is 0.022 ± 0.003 mₑ, the transverse mass, at 4 K (quoted by Egerton, thesis, 1968).", "Measured: electron mass 0.21 m_e (halite, density-of-states).", "Measured: hole mass 0.2 m_e (rock salt).", "Measured: hole mass 0.14 m_e (halite, density-of-states)."], "structure": {"cell": {"a": 6.492}, "sites": [["Pb", "4a", 0, 0, 0], ["Te", "4b", 0.5, 0.5, 0.5]], "relaxed_in": "r²SCAN+rVV10", "starting_structure": "a calculated one from the Materials Project"}, "ground_state": {"method": "r²SCAN+rVV10", "program": "our DFT code", "energy_above_hull_meV_per_atom": 0, "magnetic_order": "none"}, "notes_on_the_results": {"notes": ["Electrons at 300 K, from our DFT code's levels in HSE06, with spin–orbit coupling. The sums are on a k-mesh of 864,000 points, calculated only where there are carriers. HSE06's levels were found at 37 distinct points, and give a gap of 0.20 eV. The electrons lie in four valleys at L.", "Over all their valleys, the conductivity mass is 0.048 mₑ in all directions. The density-of-states mass is 0.15 mₑ, and so the complexity factor is 5.2, which is that mass over the conductivity mass's harmonic mean in all three directions, both unrounded, to the power 3/2. Among the calculated states within 0.1 eV of the edge, the next band lies at least 1.33 eV higher at the same wavevector.", "The sums are corrected by the error that their k-mesh leaves in r²SCAN. That correction raises the mean mass by 4%.", "The least direct gap is only 0.20 eV. Light masses often go nearly as that gap, and then share HSE06's error in it. Their mean at 300 K can be well above the mass at the edge itself.", "In our tests on two compounds of lead, VASP's gap with the coupling was about 0.16 eV wider than our DFT code's, and its masses were 10 to 40% heavier.", "Holes at 300 K, from our DFT code's levels in HSE06, with spin–orbit coupling. The sums are on a k-mesh of 702,464 points, calculated only where there are carriers. HSE06's levels were found at 129 distinct points, and give a gap of 0.20 eV. The holes lie in four valleys at L. Another maximum is 0.19 eV further from the gap, in twelve valleys near k = (0.37, 0.37, 0).", "Over all their valleys, the conductivity mass is 0.065 mₑ in all directions. The density-of-states mass is 0.20 mₑ, and so the complexity factor is 5.3, which is that mass over the conductivity mass's harmonic mean in all three directions, both unrounded, to the power 3/2. Among the calculated states within 0.1 eV of the edge and the valleys within 0.2 eV, the next band lies at least 0.84 eV lower at the same wavevector.", "HSE06 can misplace one valley against another by 0.1 eV. The assured values, the least that such an error leaves, are 0.19 mₑ for the density-of-states mass and 5.3 for the complexity factor, with no valley beyond 0.2 eV moved towards the edge. Within such an error, in any valley, the conductivity mass is about 0.064 to 0.078 mₑ.", "The sums are corrected by the error that their k-mesh leaves in r²SCAN. That correction raises the mean mass by 6%.", "The remaining notes are on the crystal's structure and ground state.", "The crystal's relaxation moved far from the starting structure.", "The crystal's relaxation began in space group Pnma with 8 atoms in the primitive cell, and ended within 0.03 Å of the higher symmetry of space group Fm-3m."], "on_the_method": {"known_error": "We have no test on so narrow a gap, and in our tests on 15 crystals without moments and with gaps over 1 eV, HSE06's electron masses were typically 10% from the measured ones, while holes' are less sure."}}, "run_times": {"this_property": ["Our DFT code, HSE06 single point with band energies (2 atoms, 6×6×6 k-mesh, bands at 1 k-point): 7 s on 16 vCPUs (AMD EPYC).", "Our DFT code, r²SCAN single point with band energies, 2 runs (2 atoms, 5×5×5 k-mesh, bands at 36 k-points): 1 to 2 s each on 4 vCPUs (AMD EPYC).", "Our DFT code, r²SCAN+SOC single point with band energies, 34 runs (2 atoms, 5×5×5 k-mesh): from 3 s (bands at 1 k-point) to 13 s (bands at 38 k-points) on 4 vCPUs, summing to 3.5 min.", "Our DFT code, HSE06+SOC single point with band energies, 14 runs (2 atoms, 5×5×5 k-mesh): from 19 s (bands at 2 k-points) to 5.5 min (bands at 12 k-points) on 16 vCPUs, summing to 35 min.", "Our DFT code, HSE06+SOC single point with band energies (2 atoms, 5×5×5 k-mesh, bands at 9 k-points): 3.1 min on 4 vCPUs (Intel Xeon).", "Together these used 9.9 vCPU-hours."]}}